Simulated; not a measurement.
{"defect": "a dangling bond on Si, backed by two Si and one O", "passivant": "B in place of the Si", "place": "0.6 Å into the Si from interface 2, the lower (001) face of Si under HfO₂", "stack": "HfO₂ on Si(001)", "series": ["one dangling bond's passivants (at H122, a dangling bond on Si, backed by two Si and one O) in a stack of HfO₂ on Si(001), by the passivant", "B in place of the Si on the dangling bonds in a stack of HfO₂ on Si(001)"], "model": "The clean cell has 237 atoms and is 10.9 × 10.9 Å in the plane. It repeats 17 Å of Si and 14 Å of amorphous HfO₂, with no vacuum. The cell is a periodic stack of 17 Å of Si(001), at its own r²SCAN lattice in the plane, and 14 Å of amorphous HfO₂, of about 10.0 g/cm³. The channel's two faces have 24 Si–O and 4 Si–H bonds, and 2 Si–Si between their own atoms. The film has just enough oxygen to close every shell. The learned potentials NEP89 and PET-MAD melted the film and cooled it over about 160 ps, with restraints that kept the faces' chosen bonds, the layers and a small dipole, and kept it from crystallising. It was chosen from several such quenches for a clean gap and a weak field in the channel, in r²SCAN. r²SCAN made and undid 24 defects in it, to let it settle, and relaxed its atoms and its period. A real interface has many local structures, and this is only one model.", "method": "Plane-wave PAW DFT in our DFT code, with waves that fade out about a cutoff of 510 eV and end at 561, the one k-point (¼, ¼, ¼) and 0.01 eV of Gaussian smearing. The meta-GGA r²SCAN and the screened hybrid HSE06 each relaxed all the atoms, at a fixed lattice. The learned potential PET-MAD, which knows no charge, relaxed 11 starts of the bare defect and 14 with the passivant, and proposed their forms. Rough neutral single points, and then the relaxed states' orbitals, suggested which charges could be stable with the Fermi level between about -1.6 and 2.7 eV on HSE06's scale below. No charge past ±4 was tried, nor past ±2 in a cell that differs from the clean one only by an O atom or an added H. r²SCAN relaxed the likeliest forms, and any that were built by rule, with the charge +1, 0 or −1 when bare and +2, +1, 0, −1 or −2 with the passivant. HSE06 relaxed the lowest of them, and further starts. Each charge's lowest state was then solved again with a free spin and a search for lower electronic states. A charge counts only if it stays at the defect, and its periodic images are removed by this study's own solution of Komsa and Pasquarello's model for layered dielectrics. The single points are only of the charges that HSE06 holds. So small a cell can't show a shallow level. A layer's band edges are calculated apart, in the same functional on a k-mesh, and lined up by the potential at its inner atoms. They are the bulk material's, and lack a thin layer's confinement, though a monolayer's are those of the lone sheet. A crystal's have r²SCAN's shift from spin–orbit coupling, which nothing else has, and a glass's lie in the tails of its bands. No energy has vibrations or temperature.", "known_errors": "Against 10 measured activation energies of H₂'s reaction with dangling bonds and of the H's loss, with zero-point terms, HSE06 was 0.35 eV off on average (16% of their size). That missed our marks, but beat predicting no change between like cases. The others' mean misses were: HISS 0.36 eV (17%), r²SCAN 0.39 eV (18%). At the Si and Ge of a channel, its barriers counted from H₂ in the gas were on average 0.33 eV too low (21%), and its energies to free an H atom 0.48 eV too high (18%). Some of the measured barriers count from H₂ dissolved in the oxide, which could move that first error by 0.1 eV (6%) either way. Those are all in Si, SiGe, SiC or SiO₂, and no other material's, passivant's or step's energy was checked. r²SCAN's anharmonic X–H stretches were on average 2.6% from 12 measured ones, some of them on free surfaces. That failed our check, as it did no better between like cases than predicting no change. Against 10 measured levels of dangling bonds at Si and SiC under SiO₂, HSE06 was 0.58 eV off on average (28% of the gap). That failed our check, as it did no better between like cases than predicting no change. On Si its +1/0 levels were on average 0.31 eV too low (28%), and its 0/−1 levels 0.13 eV too high (12%). On SiC those of a C adatom over a second-layer C, which may not be the measured centre, were 2.01 eV too high (62%). Against 46 measured levels of main-group defects in bulk crystals, placed in the middle of such stacks' channels, HSE06 gave a value for 43, and was 0.13 eV off on average (7% of the gap). That missed our marks, but beat predicting no change between like cases. Against 24 measured levels of transition metals placed likewise, HSE06 was 0.18 eV off on average (13% of the gap). That passed our check. Against 9 measured levels in insulators, which are less surely assigned, HSE06 gave a value for 7, and was 0.54 eV off on average (8% of the insulator's calculated gap), mostly too low. That missed our marks, but beat predicting no change between like cases. Against 36 measured valence offsets at insulators, HSE06 was 0.73 eV off on average (36% of their size), mostly too low. That missed our marks, but beat predicting no change between like cases. HSE06's isotropic hyperfine couplings were a median of 22% from 9 measured ones. That missed our marks, but beat predicting no change between like cases. This stack's HSE06 barrier for holes from Si into amorphous HfO₂, as a mean over its interfaces, is 0.20 eV (8%) under the median of 6 laboratories' measurements, which span 0.6 eV. This stack's HSE06 barrier for electrons from the valence edge of Si into amorphous HfO₂, as a mean over its interfaces, is 0.07 eV (2%) under one laboratory's measurement. A 4×4 k-mesh moved r²SCAN's formation energies of seven defects by up to 0.03 eV (about 1%) in a stack on Si that is 12 Å wide, and a Si vacancy's by 0.18 eV (about 5%) in one of 11 Å. The search for forms had one round unless the method says two, and it can miss a lower one, above all in a glass. After one round, a harder search put some charge over 0.1 eV lower in r²SCAN in 18 of 70 random defects, by 0.55 eV on average (19% of those formation energies) and up to 1.3. After two, a third round did so in 8 of 50 others, by 0.47 eV on average (23% of those formation energies) and up to 1.0. A state with fewer than two unpaired electrons had our DFT code's light search for lower electronic states, and its standard one lowered none of 180 such states. In 139 defects, VASP's r²SCAN levels on the same structures differed by 0.02 eV on average (0.8% of the first layer's HSE06 gap). In 73 cases drawn at random, a wider search from another seed found a passivated form over 0.1 eV lower in r²SCAN for 21, by up to 3.44 eV (74% of its binding energy). In 69 cases, VASP's r²SCAN binding energy on the same structures differed by 0.03 eV on average (0.5%).", "notes": ["With the passivant: Other charges were tried only in r²SCAN, which gave none that HSE06 took up. This cell can't show a shallow level."], "conventions": "Edges, levels and orbitals count from each functional's own valence edge of Si, where that layer comes nearest to the bare defect. A built-in field makes that edge vary with depth, which moves any energy that changes the charge. A binding energy is what it takes to remove the passivant, and a reaction energy is negative where passivation gives energy off. A solid element has its r²SCAN structure, a dense k-mesh, and no spin unless it's Cr, Mn, Fe, Co or Ni. An energy at an edge or at mid-gap has the Fermi level there in Si, and each defect in its lowest held charge. Atoms keep their numbers in the clean stack, added ones follow those, and z runs across the layers. Each near atom is at its periodic image nearest the defect, so a bond may cross the cell's edge. An IAO charge is an atom's charge in our DFT code's intrinsic atomic orbitals.", "band_edges_eV": {"HSE06": {"Si": {"valence": 0.0, "conduction": 1.13}, "amorphous HfO₂": {"valence": -2.86, "conduction": 2.69}}, "HISS": {"Si": {"valence": 0.0, "conduction": 1.41}, "amorphous HfO₂": {"valence": -3.22, "conduction": 3.13}}, "TASK": {"Si": {"valence": 0.0, "conduction": 1.0}, "amorphous HfO₂": {"valence": -2.6, "conduction": 2.71}}, "r²SCAN": {"Si": {"valence": 0.0, "conduction": 0.76}, "amorphous HfO₂": {"valence": -2.34, "conduction": 2.11}}, "G₀W₀ from HSE06, in the bulk crystal, on HSE06's scale, with no like correction to the defect's levels": {"known_error": "G₀W₀'s edges aren't shown to be better than the hybrids'. It has no vertex terms or vibrations, its gap of Si is 1.41 eV, or 26% over the 1.12 measured at room temperature, and a start from r²SCAN made seven crystals' gaps 6 to 15% narrower.", "Si": {"valence": -0.55, "conduction": 0.86}}}, "reaction_energy_at_mid-gap_eV": {"exchanging atoms with α-rhombohedral B and Si": {"HSE06": -0.44, "HISS": -0.38, "r²SCAN": -0.35}}, "effect on the gap of Si": {"bare, it has a deep level in the gap; with the passivant, it is neutral across the gap": ["HSE06", "HISS", "r²SCAN"]}, "lowest_held_charges_as_the_Fermi_level_rises_through_that_gap": {"bare": {"HSE06": ["+1", "0", "−1"], "HISS": ["+1", "0", "−1"], "TASK": ["0", "−1"], "r²SCAN": ["+1", "0", "−1"]}, "passivated": {"HSE06": ["0"], "HISS": ["0"], "r²SCAN": ["0"]}}, "charge_transition_levels_eV": {"bare": {"+1/0": {"HSE06": 0.32, "HISS": 0.46, "TASK": -0.09, "r²SCAN": 0.01}, "0/−1": {"HSE06": 1.0, "HISS": 1.34, "TASK": 0.87, "r²SCAN": 0.75}}, "passivated": "No deep level was found."}, "agreement_of_the_functionals": {"all_give_the_reaction_with_the_elements_one_sign": true, "all_give_one_effect_on_the_gap": true}, "bare_at_mid-gap_in_HSE06": [{"charge": "0", "net_spin_moment_mu_B": 1, "atoms": [{"atom": "Si4", "bonds_angstrom": {"O117": 1.636, "Si11": 2.323, "Si12": 2.33}, "bond_angles_degrees": [101.0, 104.2, 115.9], "iao_charge": 0.52, "iao_charge_in_the_clean_stack": 0.69}], "largest_move_of_a_host_atom_angstrom": {"within 5 Å": 0.06, "beyond": 0.01}, "hirshfeld_spins": {"Si4": 0.55}, "hyperfine_couplings_MHz": [{"atom": "Si4", "isotope": "Si-29", "isotropic": -408.9, "principal_values": [-537.4, -345.9, -343.3]}, {"atom": "Si12", "isotope": "Si-29", "isotropic": -38.5, "principal_values": [-53.7, -31.8, -29.9]}, {"atom": "Si11", "isotope": "Si-29", "isotropic": -38.4, "principal_values": [-53.7, -31.7, -29.9]}, {"atom": "O117", "isotope": "O-17", "isotropic": -21.1, "principal_values": [-36.6, -13.8, -13.1]}], "localised_orbitals": [{"eV": -0.18, "spin": "up", "filling": 1.0, "share_on_the_near_atoms": 0.75, "largest_shares": {"Si4": 0.38, "Si11": 0.08, "Si12": 0.07}}, {"eV": 1.48, "spin": "down", "filling": 0.0, "share_on_the_near_atoms": 0.54, "largest_shares": {"Si4": 0.26, "Si12": 0.06, "Si11": 0.05}}], "included_correction_for_periodic_images_eV": 0.0}], "passivated_in_HSE06": [{"charge": "0", "net_spin_moment_mu_B": 0, "atoms": [{"atom": "B238", "bonds_angstrom": {"O117": 1.335, "Si11": 2.045, "Si12": 2.05}, "bond_angles_degrees": [113.6, 115.7, 127.2], "iao_charge": 0.03}], "new_bonds_angstrom": {"Si11–B238": 2.05, "Si12–B238": 2.05, "O117–B238": 1.33}, "largest_move_of_a_host_atom_angstrom": {"within 5 Å": 0.23, "beyond": 0.05}, "included_correction_for_periodic_images_eV": 0.0, "near_atoms_angstrom": {"B238": [0.0, 0.0, 0.0], "O117": [-0.78, 0.8, -0.73], "Si11": [-0.91, -1.66, 0.77], "Si12": [1.7, 0.92, 0.7], "Si1": [-1.97, 1.96, -0.68], "Si18": [0.42, 2.39, 2.05], "Si19": [-2.4, -0.37, 2.06], "Si27": [-0.99, 1.02, 3.38], "Si20": [0.45, -3.03, 2.11], "Si23": [3.1, -0.39, 2.07], "O202": [-0.07, 0.47, -3.75], "Si9": [-0.9, 3.71, 0.56], "O119": [-2.3, 2.16, -2.23], "Si16": [-3.72, 0.96, 0.58], "Si5": [3.17, 2.17, -0.71], "Si3": [-2.12, -3.26, -0.49], "Si28": [1.77, -1.7, 3.49]}}], "charges_tried_and_not_held_with_the_passivant": {"r²SCAN": {"+2": "a hole lay in the stack's own filled states, wholly or in part", "+1": "a hole lay in the stack's own filled states, wholly or in part", "−1": "an electron lay in the stack's own empty states, wholly or in part", "−2": "an electron lay in the stack's own empty states, wholly or in part"}}, "run_times": ["r²SCAN relaxation in our DFT code, 15 runs (236 to 237 atoms): 109 to 1,200 s each on 16 vCPUs (AMD EPYC, AMD EPYC 9R45, Intel Xeon, Intel Xeon 6975P-C).", "search of the defect's forms with the learned potential PET-MAD, 2 runs (236 atoms): 156 to 255 s each on 16 vCPUs (AMD EPYC, Intel Xeon).", "r²SCAN single point with a search for lower states in our DFT code, 5 runs (236 to 237 atoms): 227 to 623 s each on 16 vCPUs (AMD EPYC, AMD EPYC 9R45).", "r²SCAN rough single points on the proposed forms in our DFT code, 3 runs (236 atoms): 56 to 205 s each on 16 vCPUs (AMD EPYC, AMD EPYC 9R45, Intel Xeon).", "HSE06 relaxation in our DFT code, 2 runs (236 to 237 atoms): 712 to 1,043 s each on 16 vCPUs (AMD EPYC, Intel Xeon).", "HSE06 single point with a search for lower states in our DFT code, 5 runs (236 to 237 atoms): 1,135 to 1,880 s each on 32 vCPUs (AMD EPYC).", "HSE06 relaxation in our DFT code, 3 runs (236 atoms): 22 to 42 s each on one H200.", "HISS single point with a search for lower states in our DFT code, 2 runs (236 atoms): 89 to 90 s each on one H200.", "HISS single point with a search for lower states in our DFT code (237 atoms): 1,365 s on 32 vCPUs (AMD EPYC).", "HISS single point with a search for lower states in our DFT code, 2 runs (236 atoms): 79 to 85 s each on one H100.", "TASK single point with a search for lower states in our DFT code, 4 runs (236 to 237 atoms): 240 to 527 s each on 16 vCPUs (AMD EPYC)."]}